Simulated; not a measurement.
{"formula": "LiInP2O7", "space_group": "P2_1", "property": "relaxed structure and formation energy", "method": {"name": "r²SCAN", "program": "dft", "known_error": "On oxides and halides in our tests, it missed measured formation enthalpies by 0.07 eV per atom and volumes by 1% on average. Its competing phases and elements may have used any of our builds. Put on one zero, their energies agreed within 0.13 meV per atom in nine of ten, but about one magnetic run in fifty ended in another state."}, "notes": ["A learned potential took the relaxation's first steps, and DFT finished it. No distortion of lower symmetry was looked for, except any that an order of spins or orbitals brings, so the crystal may be unstable against one.", "The hull is built from a list of measured and predicted phases of these elements, in the same method. Most of those were relaxed by a learned potential and then loosely by DFT, which in a few left the potential's cell as it was.", "A label such as P1 counts that element's sites, in the structure's order.", "The formation energy is relative to bcc Li, tetragonal In, black P (measured enthalpies usually start from red P or else from white P, which lies higher) and O₂ molecules.", "Our list of phases has no other structure of this formula, so none was compared.", "The gap in r²SCAN is typically 20 to 30% too narrow, by our tests."], "values": {"formation_energy_eV_per_atom": -2.369, "energy_above_hull_meV_per_atom": 0, "cohesive_energy_eV_per_atom": 5.15, "band_gap_eV": 5.02, "gap_is_direct": false, "least_direct_gap_eV": 5.09, "density_g_per_cm3": 3.53, "volume_Å3_per_atom": 12.63, "magnetic_order": "none", "dimensions_of_bonding": 3, "is_polar": true, "nearest_neighbours_Å": {"P–O": 1.51, "Li–O": 1.97, "In–O": 2.1}, "neighbours": {"Li": "4 O (2 at 1.97, 1 at 2.03 and 1 at 2.04 Å) [LiO₄, with angles of 86 to 169°]", "In": "6 O at 2.10 to 2.19 Å [InO₆ octahedron, angles 79 to 104°]", "P1 and P2": "4 O at 1.51 to 1.61 Å", "O1 and O5": "1 P at 1.51 to 1.52 Å and 1 In at 2.10 to 2.11 Å (P–O–In 128 to 134°)", "O2, O3, O4 and O6": "1 P at 1.52 Å, 1 Li at 1.97 to 2.04 Å and 1 In at 2.12 to 2.19 Å", "O7": "2 P at 1.61 Å (132° apart)"}, "shortest_distances_of_other_pairs_Å": {"Li–In": 3.06}, "lowest_mixture_of_other_formulas": [{"formula": "InPO4", "space_group": "Cmcm", "share_of_atoms": 0.545, "formation_energy_eV_per_atom": -2.253, "structure_is_from": "the Materials Project"}, {"formula": "LiPO3", "space_group": "P2/c", "share_of_atoms": 0.455, "formation_energy_eV_per_atom": -2.458}], "energy_above_that_mixture_meV_per_atom": -23}, "measured": ["Measured: density 3.58 g/cm³ (monoclinic, calculated from lattice parameters)."], "structure": {"cell": {"a": 4.915, "b": 8.461, "c": 7.098, "beta": 109.65}, "sites": [["Li", "2a", 0.1883, 0, 0.1676], ["In", "2a", 0.2165, 0.3579, 0.2326], ["P", "2a", 0.2012, 0.0706, 0.5776], ["P", "2a", 0.4039, 0.6771, 0.0314], ["O", "2a", 0.0682, 0.5444, 0.3697], ["O", "2a", 0.1377, 0.1524, 0.3766], ["O", "2a", 0.2101, 0.8226, 0.9934], ["O", "2a", 0.2336, 0.5234, 0.0047], ["O", "2a", 0.3658, 0.9183, 0.5802], ["O", "2a", 0.3915, 0.1751, 0.0885], ["O", "2a", 0.4051, 0.1939, 0.7365]], "relaxed_in": "r²SCAN", "before_relaxation": {"source": "a calculated one from the Materials Project", "space_group": "P2_1", "cell": {"a": 4.993, "b": 8.613, "c": 7.149, "beta": 109.15}, "sites": [["Li", "2a", 0.1909, 0, 0.1683], ["In", "2a", 0.2143, 0.3572, 0.2319], ["P", "2a", 0.2107, 0.0696, 0.5793], ["P", "2a", 0.3997, 0.6758, 0.0311], ["O", "2a", 0.054, 0.5406, 0.3656], ["O", "2a", 0.1423, 0.1523, 0.379], ["O", "2a", 0.2067, 0.8195, 0.9959], ["O", "2a", 0.2322, 0.523, 0.0038], ["O", "2a", 0.3773, 0.9208, 0.5765], ["O", "2a", 0.3984, 0.1754, 0.0907], ["O", "2a", 0.4111, 0.1922, 0.7375]]}}, "notes_on_the_results": {"notes": ["Through its 4 O, Li shares edges with 2 In, and corners with 4 P. Through its 6 O, In shares edges with 2 Li, and corners with 6 P. Through its 4 O, P1 shares corners with 1 Li, 3 In and 1 P (P–O–P 132°). Through its 4 O, P2 shares corners with 3 Li, 3 In and 1 P (P–O–P 132°).", "The relaxed crystal is itself among the listed phases, one from the Materials Project, and the Materials Project or the COD lists a sample in its space group.", "No moments survive from a start with parallel spins.", "The band gap is indirect, from a point near k = (0, 0.23, 0.5) to Γ. The least direct gap lies at Γ. Here k is in the reciprocal axes of the conventional cell."]}, "run_times": {"relaxation_and_ground_state": ["The learned potential PET-MAD, first guess at the structure, which DFT may not use (22 atoms): 15 s on 4 vCPUs (AMD EPYC).", "r²SCAN single point (22 atoms, 40 k-points, spin-polarised): 33 s on 4 vCPUs (AMD EPYC).", "r²SCAN single point (22 atoms, 144 k-points): 14 s on 16 vCPUs (AMD EPYC).", "r²SCAN relaxation (22 atoms, 40 k-points, 6 steps): 14 s on 16 vCPUs (AMD EPYC).", "r²SCAN single point with band energies (22 atoms, 40 k-points, bands at 86 k-points): 25 s on 16 vCPUs (AMD EPYC).", "r²SCAN single point with band energies (22 atoms, 40 k-points, bands at 20 k-points): 31 s on 4 vCPUs (AMD EPYC).", "Together these used 19 vCPU-minutes."]}}